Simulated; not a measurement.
{"formula": "Y4MnOSe6", "space_group": "P6_3mc", "property": "piezoelectric response", "method": {"name": "r²SCAN, from the Berry phases and stresses of strained cells, the Born charges and the vibrations at Γ, at 0 K, with those charges from Berry phases, and with the electronic permittivity in PBEsol+U (U = 3.9 eV on Mn), in its magnetic order and averaged over that order's domains", "program": "dft", "known_error": "In our tests of r²SCAN on three crystals like wurtzite, d₃₃ was 2 to 20% from the measured one, and a soft crystal's coefficients, or those whose electrons' and atoms' parts largely cancel, can be much further off; none of those tests was on a magnet."}, "notes": ["The coefficients are the independent ones of one structural domain, in Voigt's notation, with x along a and y in the plane of a and b. e is for a held strain, and d for a free crystal. Both change sign in the inverted crystal.", "The remaining notes are on the crystal's structure and ground state.", "r²SCAN can choose the wrong magnetic order, or give one to a crystal that really has none."], "caution": "Some of these results are doubtful; see the notes after them.", "structure": {"cell": {"a": 9.405, "c": 6.833}, "sites": [["Y", "2b", "1/3", "2/3", 0], ["Y", "6c", 0.2026, 0.7974, 0.4498], ["Mn", "2a", 0, 0, 0.2888], ["O", "2b", "1/3", "2/3", 0.3309], ["Se", "6c", 0.1291, 0.8709, 0.0579], ["Se", "6c", 0.4664, 0.5336, 0.7351]], "relaxed_in": "r²SCAN", "starting_structure": "a guess, made by putting other elements into another crystal's structure, and relaxing or resizing it with learned potentials"}, "values": {"largest_longitudinal_e_C_per_m2": 0.46, "largest_longitudinal_d_pC_per_N": 6.5, "largest_shear_d_pC_per_N": 16.3, "size_of_hydrostatic_d_pC_per_N": 1.3, "largest_longitudinal_g_mV_m_per_N": 30.1, "largest_thickness_coupling_k2_percent": 0.9, "largest_shear_thickness_coupling_k2_percent": 3.6, "largest_clamped_film_e31f_C_per_m2": 0.58, "largest_harvesting_figure_GPa": 1.6, "e_C_per_m2": {"e15": -0.51, "e31": -0.07, "e33": -0.17}, "d_pC_per_N": {"d15": -16.3, "d31": -0.1, "d33": -1.1}, "elastic_constants_GPa": {"C11": 113, "C12": 55.7, "C13": 49.8, "C33": 149, "C44": 31.5}}, "ground_state": {"method": "r²SCAN", "program": "dft", "energy_above_hull_meV_per_atom": 62, "magnetic_order": "antiferromagnetic"}, "notes_on_the_results": {"notes": ["Perturbation theory here doesn't take r²SCAN with spin, so the electronic permittivity, on which k² and g rest in part, is PBEsol+U's. HSE06 gave no electronic permittivity. One of its runs stopped before its end. So PBEsol stood in for HSE06, with a U of 3.9 eV on Mn. In our tests PBEsol+U's value was 8 to 34% above HSE06's in seven magnets, and 81% in one with a narrow gap, so it doesn't compare well with another crystal's in HSE06.", "The longitudinal e is largest in size along any direction 51° from c, at −0.46 C/m². Of that, −0.01 comes from the electrons with the atoms held, and −0.45 from the atoms' shifts, to which the vibration at 63 cm⁻¹ (57% Y and 42% Se, by kinetic energy) gives −0.30.", "A plate's most nearly longitudinal thickness vibration has a coupling k² of up to 0.9%, with the plate's normal along any direction 53° from c. Along it, the static permittivity with the cell held is 23.9, and the stiffness against stretching is 117 GPa. A shear thickness vibration's k² is up to 3.6%, with the normal along any direction normal to c. Its motion is along (x, y, z) = (0.00, 0.00, 1.00) if the normal lies along x, with an e of 0.51 C/m² in size and a stiffness at zero field of 31.5 GPa. The static permittivity along that normal is 25.3.", "In a film that its substrate holds in the plane, the transverse coefficient e₃₁,f, which is the charge on its faces for a stretch in the plane, is up to 0.58 C/m² in size, with the film's normal along any direction 60° from c. With that normal, e₃₁,f is +0.58 C/m² for a stretch along (x, y, z) = (−0.51, 0.00, 0.86) if the normal lies between x and z, against +0.14 for one across that. Of the +0.58, +0.07 comes from the electrons with the atoms held, and +0.51 from the atoms' shifts, to which the vibration at 63 cm⁻¹ (57% Y and 42% Se, by kinetic energy) gives +0.48. The harvesting figure e₃₁,f²/ε is up to 1.6 GPa, with the normal along any direction 59° from c, where the film's relative permittivity is 24.6.", "In size, the largest longitudinal d is 6.5 pC/N, along any direction 53° from c. The largest voltage coefficient g of a plate with electrodes on its faces, which is d over the free crystal's permittivity, both along its normal, is 30.1 mV m/N, along any direction 51° from c. The largest shear coefficient of any cut is 16.3 pC/N in size, with the field along any direction normal to c, and the shear in a plane that contains the field. The hydrostatic coefficient, which is the polarisation that an equal pressure on all sides gives, is 1.3 pC/N in size. For a field along the polar axis, in whichever sense gives the larger result, the least of the three principal strain coefficients is 0.1 pC/N. That is no further from zero than its error of 0.8 pC/N, so its sign isn't settled.", "For comparison, the crystal was relaxed again and calculated wholly in PBEsol, with a U of 3.9 eV on Mn. Its volume there is 3.3% smaller. Its gap on the k-mesh is then 1.95 eV. That gives a largest longitudinal e of 0.30 C/m² and d of 3.7 pC/N. That relaxation, and any run in PBEsol with phonons or Berry phases, count in this record's times, but not in its values.", "The remaining notes are on the crystal's structure and ground state.", "Without a U, the gap in r²SCAN of a compound with moments on an open d shell can be several times too narrow."]}, "run_times": {"this_property": ["r²SCAN finite-difference Γ-point phonons with their ground state (48 atoms, 18 k-points, spin-polarised): 44 min on 16 vCPUs (Intel Xeon).", "r²SCAN single point with Berry-phase polarisation, 50 runs (48 atoms, spin-polarised): from 59 s to 5.6 min (both of those: 30 k-points) on 16 vCPUs, summing to 2.1 h.", "HSE06 single point (48 atoms, 6 k-points, spin-polarised): 1.9 min on 16 vCPUs (AMD EPYC).", "HSE06 DFPT permittivity and Born charges with their ground state, unfinished (48 atoms, 6 k-points, spin-polarised): 10 h on 32 vCPUs (Intel Xeon).", "PBEsol+U single point, 3 runs (48 atoms, spin-polarised): from 19 s (12 k-points) to 39 s (40 k-points) on 16 vCPUs (AMD EPYC), summing to 90 s.", "PBEsol+U single point with band energies, 6 runs (48 atoms, 40 k-points, spin-polarised): from 76 s (bands at 27 k-points) to 3.3 min (bands at 33 k-points) on 16 vCPUs (AMD EPYC), summing to 13 min.", "PBEsol+U DFPT permittivity and Born charges with their ground state (48 atoms, 18 k-points, further k-points of its own for the field's response, spin-polarised): 2.1 min on 16 vCPUs (AMD EPYC).", "PBEsol+U relaxation (48 atoms, 12 k-points, spin-polarised, 6 steps): 34 s on 16 vCPUs (AMD EPYC).", "PBEsol+U DFPT Γ-point phonons, permittivity and Born charges with their ground state (48 atoms, 16 k-points, further k-points of its own for the field's response, spin-polarised): 13 min on 16 vCPUs (AMD EPYC).", "PBEsol+U single point with Berry-phase polarisation, 7 runs (48 atoms, 24 k-points, spin-polarised): 25 to 88 s each on 16 vCPUs, summing to 5.7 min.", "Together these used 376 vCPU-hours."]}}